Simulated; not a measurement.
{"material": "ZrSi₂ on AlAs(110)", "family": "semiconductors under one contact", "design": {"semiconductor": "AlAs", "face": "(110)", "contact": "ZrSi2"}, "name": "ZrSi₂ on AlAs(110)", "semiconductor": "AlAs", "semiconductor_face": "(110)", "contact": "ZrSi2", "contact_structure": "C49", "contact_space_group": "Cmcm", "spin": "none, so any magnetic order is left out", "terminating_element": null, "segregated_element": null, "method": "Periodic cells of alternating semiconductor and contact, each with two interfaces and its own orientation of the contact, which takes the strain. The learned potential PET-MAD chose each cell's endings and arrangement. Our DFT code then relaxed all but the semiconductor's middle in r²SCAN (PAW, 480 eV). A barrier joins r²SCAN's Fermi level to the bulk's HSE06 band edges through the electrostatic potential in that middle, with spin–orbit coupling in the valence edge. It and the interface energy are means of the cell's two interfaces. The interface energy is against the bulk semiconductor and the strained contact, whose strain energy is the learned potential's, at the chemical potentials given, which are in the middle of any range that is left free, and against the pure element for any added atoms. That with no reservoir has each cell at the potentials that favour it least, of those that the two crystals allow. A relaxation has settled once its forces are under 0.12 eV/Å and the next step promises under 0.03 eV, or once they are under 0.35 eV/Å and two steps have gained under 0.03 eV.", "check_against_measurements": {"summary": "The calculated electron barriers were compared with 84 published values, for cleanly laid metals and a few silicides on 16 semiconductors, and their difference between two semiconductors under one contact was 0.42 eV off (root mean square), or 0.38 eV without two partly finished cases. Diamond, SiC, GaN and ZnO were then set aside, as their barriers had been 0.6 to 1.2 eV off in separate checks of changing the contact, and on the other eleven it was 0.30 eV off, against 0.58 eV for predicting none, with barriers that were 0.16 eV too low on average, and nearly 0.4 eV on ZnS, ZnTe and CdTe. The difference between two contacts on one III–V crystal was worse than predicting none, and so was that between two nitrides or other such compounds on Si or Ge. On Ge, counting a later comparison, six of the seven contacts that were calculated under 0.35 eV measure 0.49 to 0.60. The ordered alloys, InAs, GaSb, AlSb, AlP, BP, BAs, BeTe, CdSe, the polar faces of CdS, compound contacts on any of these but Si and Ge, hole barriers, interface energies and the effect of changing the face are unchecked.", "properties": {"electron barrier": {"bar": "missed, with an error in a change of 0.42 eV, against a bar of 0.40 and 1.50 for predicting no change, once two partly finished cases are counted", "least_change_taken_as_resolved": "0.45 eV"}}, "failed": {"a barrier's change between two contacts on one III–V crystal": "an error in a change of 0.22 eV, against a bar of 0.40 and 0.17 for predicting no change", "a barrier's change between two nitrides or other such compounds on Si or Ge": "an error in a change of 0.36 eV, against a bar of 0.40 and 0.26 for predicting no change"}}, "notes": ["arsenic's chemical potential is against its layers as r²SCAN relaxed them, which lie much further apart than in grey arsenic", "every interface is clean and at 0 K; the search lets the outer 3 to 4 Å of each crystal mix, which for a reactive metal can take up most or all of the contact, as that may be only 11 Å thick", "the search is short and can miss the lowest arrangement, and the barriers have no image lowering or band bending", "the k-mesh is shifted to leave out the zone's centre, so states at a band's very edge aren't sampled; a negative barrier means that the Fermi level lies in the band, and its size is rough", "VASP supplied the band edges' small steps from the k-mesh to the true extrema, and the spin–orbit shift"], "caution": "Some of these results are doubtful; see the notes after them.", "electron_barrier_eV": 0.83, "hole_barrier_eV": 1.17, "hse06_band_gap_eV": 1.99, "interface_energy_J_per_m2": 0.9, "interface_energy_with_no_reservoir_J_per_m2": 1.63, "values_are": "means over the cells", "cells_without_a_result": 0, "barrier_standard_error_eV": 0.13, "barrier_standard_error_is": "from these cells' scatter", "chemical_potentials_against_the_elements_eV": {"Al": -0.63, "As": -0.63, "Zr": -0.99, "Si": -0.5}, "cells": [{"contact_face": "(021)", "contact_strains_percent": [2.6, -3.1], "area_angstrom2": 91.1, "formula": "Al47As49Si48Zr30", "electron_barrier_eV": 0.7, "hole_barrier_eV": 1.29, "interface_energy_J_per_m2": 0.9, "k_mesh": [4, 4, 1], "largest_force_eV_per_angstrom": 0.113, "relaxation_settled": true, "thickest_mixed_layer_angstrom": 1.4, "contact_atoms": 78, "contact_atoms_over_3.6_angstrom_from_the_semiconductors": 49, "structure_from_the_learned_potential": {"lattice_angstrom": [[8.028, 5.676, 0.0], [-8.028, 5.676, 0.0], [2.353, -2.006, 38.626]], "species": ["Zr", "Zr", "Zr", "Si", "Si", "Si", "Si", "Si", "Si", "Si", "Si", "Si", "Si", "Al", "Si", "Zr", "Zr", "Zr", "Zr", "Zr", "Zr", "Si", "As", "As", "Al", "As", "As", "Al", "Al", "As", "As", "Al", "Al", "Al", "Al", "Al", "Al", "As", "As", "As", "As", "Al", "As", "Al", "As", "Al", "As", "Al", "As", "Al", "As", "Al", "As", "Al", "As", "Al", "As", "Al", "As", "Al", "As", "Al", "As", "Al", "As", "Al", "As", "Al", "As", "Al", "As", "Al", "As", "Al", "As", "Al", "As", "Al", "As", "Al", "As", "Al", "As", "Al", "As", "Al", "As", "Al", "As", "Al", "As", "Al", "As", "Al", "As", "Al", "As", "As", "As", "As", "As", "Al", "Al", "Al", "Al", "Al", "Al", "As", "As", "Al", "Al", "As", "As", "Al", "As", "As", "As", "Zr", "Zr", "Zr", "Zr", "Zr", "Zr", "Si", "Si", "Si", "Si", "Si", "Si", "Si", "Si", "Si", "Si", "Si", "Si", "Zr", "Zr", "Zr", "Zr", "Zr", "Zr", "Si", "Si", "Si", "Si", "Si", "Si", "Si", "Si", "Si", "Si", "Si", "Si", "Zr", "Zr", "Zr", "Zr", "Zr", "Zr", "Si", "Si", "Si", "Si", "Si", "Si", "Si", "Si", "Si", "Si", "Si", "Si", "Zr", "Zr", "Zr"], "cartesian_positions_angstrom": [[-3.828, 3.184, -15.889], [-3.841, 7.057, -15.878], [4.201, 5.132, -15.876], [-1.168, 7.027, -15.255], [-1.131, 3.25, -15.199], [-1.156, 10.746, -15.182], [2.17, 6.979, -14.812], [-5.932, 5.138, -14.779], [2.144, 3.22, -14.787], [-3.669, 5.103, -13.984], [4.291, 7.024, -13.764], [4.299, 3.263, -13.777], [-0.385, 5.128, -13.629], [-0.304, 1.295, -13.616], [-0.426, 8.939, -13.579], [2.281, 8.83, -12.896], [2.377, 5.158, -12.855], [-5.6, 7.016, -12.763], [-2.243, 6.978, -12.681], [-2.18, 3.207, -12.637], [5.8, 5.188, -12.554], [0.453, 10.675, -12.176], [0.407, 3.6, -11.875], [-4.061, 4.778, -11.619], [4.044, 3.213, -11.273], [1.977, 7.154, -10.43], [5.953, 7.185, -10.269], [0.073, 5.556, -10.168], [3.974, 5.688, -10.11], [-1.93, 7.163, -9.959], [-5.978, 7.216, -9.925], [-0.033, 11.474, -9.948], [-3.979, 5.911, -9.509], [1.975, 8.406, -8.152], [-1.993, 2.767, -8.089], [-1.957, 8.582, -7.977], [1.995, 2.939, -7.952], [-0.034, 4.287, -8.051], [4.029, 4.301, -8.05], [0.049, 9.95, -8.034], [-4.025, 4.114, -7.93], [-4.014, 5.676, -6.021], [2.007, 7.095, -6.021], [0.0, 0.0, -6.021], [-2.007, 7.095, -6.021], [0.0, 5.676, -6.021], [-2.007, 1.419, -6.021], [4.014, 5.676, -6.021], [2.007, 1.419, -6.021], [-2.007, 8.514, -4.014], [-4.014, 4.257, -4.014], [2.007, 2.838, -4.014], [0.0, 9.934, -4.014], [2.007, 8.514, -4.014], [0.0, 4.257, -4.014], [-2.007, 2.838, -4.014], [4.014, 4.257, -4.014], [0.0, 0.0, -2.007], [-2.007, 7.095, -2.007], [4.014, 5.676, -2.007], [2.007, 1.419, -2.007], [-4.014, 5.676, -2.007], [2.007, 7.095, -2.007], [0.0, 5.676, -2.007], [-2.007, 1.419, -2.007], [2.007, 2.838, 0.0], [0.0, 9.934, 0.0], [-2.007, 2.838, 0.0], [4.014, 4.257, 0.0], [-2.007, 8.514, 0.0], [-4.014, 4.257, 0.0], [2.007, 8.514, 0.0], [0.0, 4.257, 0.0], [4.014, 5.676, 2.007], [2.007, 1.419, 2.007], [0.0, 5.676, 2.007], [-2.007, 1.419, 2.007], [0.0, 0.0, 2.007], [-2.007, 7.095, 2.007], [-4.014, 5.676, 2.007], [2.007, 7.095, 2.007], [-2.007, 2.838, 4.014], [4.014, 4.257, 4.014], [2.007, 8.514, 4.014], [0.0, 4.257, 4.014], [2.007, 2.838, 4.014], [0.0, 9.934, 4.014], [-2.007, 8.514, 4.014], [-4.014, 4.257, 4.014], [0.0, 5.676, 6.021], [-2.007, 1.419, 6.021], [-4.014, 5.676, 6.021], [2.007, 7.095, 6.021], [4.014, 5.676, 6.021], [2.007, 1.419, 6.021], [0.0, 0.0, 6.021], [-2.007, 7.095, 6.021], [0.01, 4.119, 7.936], [3.964, 4.259, 8.034], [-0.008, 9.978, 8.041], [-3.972, 4.277, 8.038], [2.017, 8.618, 7.944], [-2.038, 8.576, 7.987], [-2.01, 2.756, 8.094], [2.027, 2.725, 8.15], [-0.038, 5.872, 9.566], [4.025, 5.848, 9.886], [1.936, 7.229, 9.933], [-2.051, 7.18, 9.992], [-4.069, 5.621, 10.1], [0.068, 11.306, 10.129], [6.104, 7.122, 10.266], [-5.998, 7.153, 10.408], [0.099, 8.809, 11.306], [0.058, 4.647, 11.628], [-4.294, 3.734, 11.791], [3.626, 4.904, 12.082], [6.298, 5.086, 12.633], [-1.821, 3.02, 12.68], [-1.707, 6.885, 12.706], [1.728, 6.886, 12.826], [-6.317, 5.068, 12.892], [1.794, 3.066, 12.915], [-3.52, 8.759, 13.634], [-3.545, 5.018, 13.687], [4.42, 6.809, 13.694], [-0.212, 8.822, 13.781], [-0.181, 1.232, 13.789], [-0.332, 4.981, 13.983], [1.92, 8.805, 14.808], [-6.103, 6.884, 14.837], [1.886, 4.999, 14.853], [5.235, 4.982, 15.186], [-2.83, 3.127, 15.233], [-2.78, 6.925, 15.281], [-0.112, 6.934, 15.892], [-0.122, 10.695, 15.893], [-0.134, 3.072, 15.906], [-4.677, 5.007, 16.198], [3.336, 6.888, 16.194], [3.352, 3.112, 16.175], [-1.982, 5.002, 16.872], [6.033, 6.879, 16.886], [-1.973, 8.791, 16.88], [1.305, 4.996, 17.201], [1.33, 1.218, 17.203], [1.334, 8.804, 17.188], [3.499, 5.001, 18.149], [-4.517, 6.904, 18.158], [3.509, 8.789, 18.158], [6.821, 5.018, 18.495], [-1.206, 6.907, 18.499], [-1.216, 3.106, 18.501], [-6.55, 5.004, 19.177], [1.47, 6.898, 19.175], [1.464, 3.112, 19.184], [-3.07, 5.006, 19.465], [4.95, 6.894, 19.467], [-3.073, 8.794, 19.454], [-0.397, 5.005, 20.148], [-0.392, 1.208, 20.151], [-0.39, 8.797, 20.148], [2.913, 5.004, 20.482], [-5.115, 6.908, 20.484], [2.916, 8.776, 20.492], [5.094, 4.996, 21.441], [-2.942, 6.921, 21.458], [-2.936, 3.108, 21.475], [0.397, 10.677, 21.766], [0.387, 6.913, 21.775], [0.38, 3.12, 21.786], [-4.934, 5.01, 22.404], [3.082, 6.878, 22.464], [3.077, 3.118, 22.45]]}, "structure_relaxed_in_r2scan": {"lattice_angstrom": [[8.028, 5.676, 0.0], [-8.028, 5.676, 0.0], [2.344, -2.045, 38.624]], "species": ["Zr", "Zr", "Zr", "Si", "Si", "Si", "Si", "Si", "Si", "Si", "Si", "Si", "Si", "Al", "Si", "Zr", "Zr", "Zr", "Zr", "Zr", "Zr", "Si", "As", "As", "Al", "As", "As", "Al", "Al", "As", "As", "Al", "Al", "Al", "Al", "Al", "Al", "As", "As", "As", "As", "Al", "As", "Al", "As", "Al", "As", "Al", "As", "Al", "As", "Al", "As", "Al", "As", "Al", "As", "Al", "As", "Al", "As", "Al", "As", "Al", "As", "Al", "As", "Al", "As", "Al", "As", "Al", "As", "Al", "As", "Al", "As", "Al", "As", "Al", "As", "Al", "As", "Al", "As", "Al", "As", "Al", "As", "Al", "As", "Al", "As", "Al", "As", "Al", "As", "As", "As", "As", "As", "Al", "Al", "Al", "Al", "Al", "Al", "As", "As", "Al", "Al", "As", "As", "Al", "As", "As", "As", "Zr", "Zr", "Zr", "Zr", "Zr", "Zr", "Si", "Si", "Si", "Si", "Si", "Si", "Si", "Si", "Si", "Si", "Si", "Si", "Zr", "Zr", "Zr", "Zr", "Zr", "Zr", "Si", "Si", "Si", "Si", "Si", "Si", "Si", "Si", "Si", "Si", "Si", "Si", "Zr", "Zr", "Zr", "Zr", "Zr", "Zr", "Si", "Si", "Si", "Si", "Si", "Si", "Si", "Si", "Si", "Si", "Si", "Si", "Zr", "Zr", "Zr"], "cartesian_positions_angstrom": [[-3.829, 3.216, -15.873], [-3.829, 7.088, -15.864], [4.196, 5.15, -15.87], [-1.123, 7.057, -15.234], [-1.126, 3.264, -15.18], [-1.148, 10.782, -15.191], [2.19, 7.008, -14.828], [-5.927, 5.178, -14.78], [2.116, 3.241, -14.802], [-3.62, 5.142, -14.01], [4.297, 7.021, -13.73], [4.261, 3.303, -13.794], [-0.4, 5.168, -13.628], [-0.332, 1.306, -13.597], [-0.404, 8.93, -13.582], [2.303, 8.862, -12.913], [2.33, 5.174, -12.88], [-5.614, 7.051, -12.793], [-2.252, 7.045, -12.689], [-2.192, 3.26, -12.649], [5.834, 5.136, -12.563], [0.483, 10.682, -12.17], [0.394, 3.615, -11.851], [-4.059, 4.852, -11.662], [3.999, 3.27, -11.322], [1.968, 7.178, -10.408], [5.933, 7.186, -10.27], [0.095, 5.554, -10.113], [3.95, 5.687, -10.11], [-1.878, 7.11, -9.948], [-6.003, 7.171, -9.923], [-0.057, 11.452, -9.931], [-3.96, 5.929, -9.514], [1.976, 8.416, -8.159], [-1.991, 2.767, -8.096], [-1.965, 8.561, -7.998], [2.009, 2.908, -7.969], [-0.011, 4.254, -8.022], [4.028, 4.299, -8.04], [0.027, 9.936, -8.013], [-4.021, 4.122, -7.928], [-4.014, 5.676, -6.021], [2.007, 7.095, -6.021], [0.0, 0.0, -6.021], [-2.007, 7.095, -6.021], [0.0, 5.676, -6.021], [-2.007, 1.419, -6.021], [4.014, 5.676, -6.021], [2.007, 1.419, -6.021], [-2.007, 8.514, -4.014], [-4.014, 4.257, -4.014], [2.007, 2.838, -4.014], [0.0, 9.934, -4.014], [2.007, 8.514, -4.014], [0.0, 4.257, -4.014], [-2.007, 2.838, -4.014], [4.014, 4.257, -4.014], [0.0, 0.0, -2.007], [-2.007, 7.095, -2.007], [4.014, 5.676, -2.007], [2.007, 1.419, -2.007], [-4.014, 5.676, -2.007], [2.007, 7.095, -2.007], [0.0, 5.676, -2.007], [-2.007, 1.419, -2.007], [2.007, 2.838, 0.0], [0.0, 9.934, 0.0], [-2.007, 2.838, 0.0], [4.014, 4.257, 0.0], [-2.007, 8.514, 0.0], [-4.014, 4.257, 0.0], [2.007, 8.514, 0.0], [0.0, 4.257, 0.0], [4.014, 5.676, 2.007], [2.007, 1.419, 2.007], [0.0, 5.676, 2.007], [-2.007, 1.419, 2.007], [0.0, 0.0, 2.007], [-2.007, 7.095, 2.007], [-4.014, 5.676, 2.007], [2.007, 7.095, 2.007], [-2.007, 2.838, 4.014], [4.014, 4.257, 4.014], [2.007, 8.514, 4.014], [0.0, 4.257, 4.014], [2.007, 2.838, 4.014], [0.0, 9.934, 4.014], [-2.007, 8.514, 4.014], [-4.014, 4.257, 4.014], [0.0, 5.676, 6.021], [-2.007, 1.419, 6.021], [-4.014, 5.676, 6.021], [2.007, 7.095, 6.021], [4.014, 5.676, 6.021], [2.007, 1.419, 6.021], [0.0, 0.0, 6.021], [-2.007, 7.095, 6.021], [0.005, 4.144, 7.931], [3.982, 4.26, 8.016], [0.004, 9.991, 8.027], [-3.978, 4.26, 8.017], [2.011, 8.602, 7.961], [-2.018, 8.591, 7.979], [-2.001, 2.757, 8.107], [2.017, 2.751, 8.144], [-0.03, 5.891, 9.59], [4.04, 5.845, 9.875], [1.964, 7.222, 9.955], [-2.05, 7.192, 9.957], [-4.072, 5.733, 9.994], [0.098, 11.287, 10.146], [6.118, 7.119, 10.27], [-6.012, 7.205, 10.355], [0.17, 8.816, 11.364], [0.04, 4.669, 11.659], [-4.172, 3.957, 11.728], [3.587, 4.883, 12.058], [6.266, 5.04, 12.669], [-1.823, 3.016, 12.726], [-1.734, 6.892, 12.692], [1.712, 6.829, 12.896], [-6.271, 5.021, 12.963], [1.784, 3.058, 12.936], [-3.541, 8.74, 13.612], [-3.519, 5.023, 13.772], [4.433, 6.786, 13.682], [-0.207, 8.819, 13.8], [-0.16, 1.195, 13.755], [-0.388, 4.978, 14.012], [1.939, 8.769, 14.834], [-6.112, 6.87, 14.866], [1.876, 4.987, 14.873], [5.216, 4.982, 15.201], [-2.846, 3.086, 15.24], [-2.816, 6.931, 15.263], [-0.128, 6.916, 15.888], [-0.116, 10.671, 15.896], [-0.137, 3.069, 15.899], [-4.69, 4.989, 16.235], [3.325, 6.876, 16.21], [3.337, 3.111, 16.189], [-1.985, 4.976, 16.876], [6.036, 6.86, 16.882], [-1.978, 8.793, 16.882], [1.287, 4.992, 17.222], [1.332, 1.205, 17.224], [1.334, 8.791, 17.2], [3.49, 4.995, 18.152], [-4.517, 6.889, 18.165], [3.504, 8.777, 18.169], [6.808, 5.004, 18.495], [-1.219, 6.904, 18.497], [-1.228, 3.094, 18.504], [-6.558, 4.993, 19.197], [1.466, 6.892, 19.181], [1.46, 3.104, 19.184], [-3.074, 4.999, 19.477], [4.949, 6.889, 19.474], [-3.087, 8.784, 19.455], [-0.395, 4.996, 20.161], [-0.384, 1.204, 20.163], [-0.392, 8.785, 20.164], [2.905, 4.997, 20.488], [-5.114, 6.896, 20.489], [2.917, 8.77, 20.499], [5.082, 4.983, 21.428], [-2.948, 6.909, 21.461], [-2.929, 3.102, 21.467], [0.385, 10.668, 21.797], [0.384, 6.904, 21.782], [0.376, 3.099, 21.792], [-4.933, 5.004, 22.416], [3.092, 6.878, 22.46], [3.076, 3.107, 22.438]]}}, {"contact_face": "(110)", "contact_strains_percent": [4.8, 3.2], "area_angstrom2": 91.1, "formula": "Al46As50Si36Zr25", "electron_barrier_eV": 0.96, "hole_barrier_eV": 1.04, "interface_energy_J_per_m2": 0.9, "rough_electron_barriers_at_the_semiconductors_upper_and_lower_faces_from_the_field_in_its_middle_eV": [0.74, 1.17], "depth_of_the_deepest_atom_whose_bonding_differs_from_the_bulks_angstrom": 3.9, "k_mesh": [4, 2, 1], "largest_force_eV_per_angstrom": 0.065, "relaxation_settled": true, "thickest_mixed_layer_angstrom": 1.3, "contact_atoms": 61, "contact_atoms_over_3.6_angstrom_from_the_semiconductors": 32, "structure_from_the_learned_potential": {"lattice_angstrom": [[8.028, 0.0, 0.0], [0.0, 11.353, 0.0], [-2.181, 2.518, 36.193]], "species": ["Si", "Si", "Si", "Si", "Si", "Si", "Si", "Si", "Si", "Si", "Si", "Al", "Zr", "Zr", "Zr", "Zr", "Zr", "Zr", "As", "As", "As", "As", "As", "Al", "As", "Al", "Al", "As", "Al", "Al", "Al", "Al", "As", "Al", "As", "As", "As", "Al", "As", "Al", "As", "Al", "As", "Al", "As", "Al", "As", "Al", "As", "Al", "As", "Al", "As", "Al", "As", "Al", "As", "Al", "As", "Al", "As", "Al", "As", "Al", "As", "Al", "As", "Al", "As", "Al", "As", "Al", "As", "Al", "As", "Al", "As", "Al", "As", "Al", "As", "Al", "As", "Al", "As", "Al", "As", "Al", "As", "Al", "As", "Al", "As", "As", "As", "As", "Al", "As", "Al", "Al", "Al", "As", "Al", "Al", "Al", "Al", "As", "As", "As", "Zr", "As", "As", "Al", "As", "Si", "Zr", "Zr", "Zr", "Zr", "Zr", "Zr", "Si", "Si", "Si", "Si", "Si", "Si", "Si", "Si", "Si", "Si", "Si", "Si", "Zr", "Zr", "Zr", "Zr", "Zr", "Zr", "Si", "Si", "Si", "Si", "Si", "Si", "Si", "Si", "Si", "Si", "Si", "Si", "Zr", "Zr", "Zr", "Zr", "Zr", "Zr"], "cartesian_positions_angstrom": [[4.324, 1.317, -15.133], [4.3, 5.098, -15.135], [4.315, 9.011, -15.058], [1.249, 3.287, -14.431], [1.301, 10.819, -14.39], [1.377, 7.04, -14.354], [7.826, 5.183, -14.098], [7.856, 8.902, -14.006], [7.823, 1.358, -14.002], [4.682, 3.283, -13.477], [4.724, 10.9, -13.427], [4.728, 7.038, -13.405], [2.553, 1.441, -12.927], [2.562, 5.092, -12.835], [2.57, 8.955, -12.769], [7.38, 10.817, -12.156], [7.369, 3.315, -12.187], [7.448, 6.962, -12.108], [5.255, 5.024, -11.842], [5.316, 8.868, -11.52], [1.95, 10.962, -11.009], [1.824, 3.136, -10.901], [1.982, 7.209, -10.448], [4.404, 10.988, -10.404], [6.25, 1.449, -10.304], [0.484, 5.158, -10.193], [3.973, 5.712, -9.859], [5.992, 7.188, -9.773], [0.482, 0.635, -9.326], [1.786, 2.712, -8.175], [2.041, 8.493, -8.114], [5.98, 2.781, -8.107], [4.028, 10.006, -8.092], [6.041, 8.665, -7.871], [3.892, 4.135, -8.009], [7.931, 4.29, -7.997], [0.062, 9.942, -8.006], [0.0, 0.0, -6.021], [6.021, 7.095, -6.021], [0.0, 5.676, -6.021], [6.021, 1.419, -6.021], [4.014, 0.0, -6.021], [2.007, 7.095, -6.021], [4.014, 5.676, -6.021], [2.007, 1.419, -6.021], [2.007, 2.838, -4.014], [0.0, 9.934, -4.014], [2.007, 8.514, -4.014], [0.0, 4.257, -4.014], [6.021, 2.838, -4.014], [4.014, 9.934, -4.014], [6.021, 8.514, -4.014], [4.014, 4.257, -4.014], [4.014, 5.676, -2.007], [2.007, 1.419, -2.007], [4.014, 0.0, -2.007], [2.007, 7.095, -2.007], [8.028, 5.676, -2.007], [6.021, 1.419, -2.007], [8.028, 0.0, -2.007], [6.021, 7.095, -2.007], [6.021, 8.514, 0.0], [4.014, 4.257, 0.0], [6.021, 2.838, 0.0], [4.014, 9.934, 0.0], [2.007, 8.514, 0.0], [0.0, 4.257, 0.0], [2.007, 2.838, 0.0], [0.0, 9.934, 0.0], [0.0, 0.0, 2.007], [6.021, 7.095, 2.007], [0.0, 5.676, 2.007], [6.021, 1.419, 2.007], [4.014, 0.0, 2.007], [2.007, 7.095, 2.007], [4.014, 5.676, 2.007], [2.007, 1.419, 2.007], [2.007, 2.838, 4.014], [0.0, 9.934, 4.014], [2.007, 8.514, 4.014], [0.0, 4.257, 4.014], [6.021, 2.838, 4.014], [4.014, 9.934, 4.014], [6.021, 8.514, 4.014], [4.014, 4.257, 4.014], [4.014, 5.676, 6.021], [2.007, 1.419, 6.021], [4.014, 0.0, 6.021], [2.007, 7.095, 6.021], [0.0, 5.676, 6.021], [6.021, 1.419, 6.021], [0.0, 0.0, 6.021], [6.021, 7.095, 6.021], [4.026, 4.163, 7.971], [4.043, 10.035, 8.018], [7.921, 9.966, 8.05], [1.982, 8.693, 7.904], [0.024, 4.129, 8.076], [5.946, 8.488, 8.06], [6.031, 2.762, 8.097], [2.047, 2.717, 8.098], [1.912, 7.09, 9.662], [3.885, 5.645, 9.883], [7.891, 5.776, 9.886], [4.136, 11.433, 10.051], [8.022, 11.312, 10.099], [5.857, 7.09, 10.088], [2.023, 1.306, 10.218], [6.166, 1.689, 10.454], [0.661, 3.368, 11.443], [4.194, 9.655, 11.64], [3.261, 4.087, 11.682], [1.246, 7.744, 11.871], [8.014, 9.855, 12.142], [7.827, 5.693, 12.455], [5.994, 7.835, 12.817], [5.689, 3.888, 12.844], [5.836, 11.402, 12.885], [2.539, 2.034, 13.568], [2.492, 5.767, 13.696], [2.562, 9.533, 13.733], [0.341, 3.77, 14.085], [0.48, 11.454, 14.089], [0.418, 7.627, 14.332], [5.383, 5.786, 14.705], [5.351, 2.018, 14.707], [5.421, 9.586, 14.841], [3.954, 7.671, 15.076], [3.888, 11.481, 15.072], [3.836, 3.882, 15.116], [0.856, 2.015, 15.847], [0.796, 5.735, 15.859], [0.81, 9.62, 15.86], [6.666, 3.88, 16.328], [6.66, 7.657, 16.383], [6.706, 11.497, 16.329], [3.426, 5.776, 17.081], [3.434, 9.575, 17.082], [3.442, 1.989, 17.085], [1.269, 3.849, 17.589], [1.283, 7.664, 17.604], [1.28, 11.462, 17.596], [6.221, 5.767, 18.299], [6.231, 9.581, 18.3], [6.251, 2.0, 18.294], [4.736, 3.876, 18.626], [4.728, 7.671, 18.631], [4.751, 11.47, 18.626], [1.682, 5.799, 19.316], [1.702, 9.577, 19.326], [1.693, 1.994, 19.343], [7.559, 3.886, 19.825], [7.551, 7.689, 19.817], [7.569, 11.45, 19.842], [4.303, 5.757, 20.572], [4.338, 9.584, 20.555], [4.331, 1.992, 20.6]]}, "structure_relaxed_in_r2scan": {"lattice_angstrom": [[8.028, 0.0, 0.0], [0.0, 11.353, 0.0], [-2.143, 2.516, 36.265]], "species": ["Si", "Si", "Si", "Si", "Si", "Si", "Si", "Si", "Si", "Si", "Si", "Al", "Zr", "Zr", "Zr", "Zr", "Zr", "Zr", "As", "As", "As", "As", "As", "Al", "As", "Al", "Al", "As", "Al", "Al", "Al", "Al", "As", "Al", "As", "As", "As", "Al", "As", "Al", "As", "Al", "As", "Al", "As", "Al", "As", "Al", "As", "Al", "As", "Al", "As", "Al", "As", "Al", "As", "Al", "As", "Al", "As", "Al", "As", "Al", "As", "Al", "As", "Al", "As", "Al", "As", "Al", "As", "Al", "As", "Al", "As", "Al", "As", "Al", "As", "Al", "As", "Al", "As", "Al", "As", "Al", "As", "Al", "As", "Al", "As", "As", "As", "As", "Al", "As", "Al", "Al", "Al", "As", "Al", "Al", "Al", "Al", "As", "As", "As", "Zr", "As", "As", "Al", "As", "Si", "Zr", "Zr", "Zr", "Zr", "Zr", "Zr", "Si", "Si", "Si", "Si", "Si", "Si", "Si", "Si", "Si", "Si", "Si", "Si", "Zr", "Zr", "Zr", "Zr", "Zr", "Zr", "Si", "Si", "Si", "Si", "Si", "Si", "Si", "Si", "Si", "Si", "Si", "Si", "Zr", "Zr", "Zr", "Zr", "Zr", "Zr"], "cartesian_positions_angstrom": [[4.306, 1.318, -15.148], [4.29, 5.105, -15.15], [4.29, 9.003, -15.052], [1.221, 3.276, -14.453], [1.244, 10.819, -14.414], [1.366, 7.049, -14.384], [7.821, 5.19, -14.133], [7.832, 8.895, -14.032], [7.814, 1.369, -14.035], [4.651, 3.278, -13.508], [4.714, 10.93, -13.421], [4.708, 7.044, -13.392], [2.532, 1.419, -12.95], [2.547, 5.084, -12.886], [2.527, 8.96, -12.82], [7.356, 10.809, -12.19], [7.386, 3.332, -12.202], [7.41, 6.922, -12.131], [5.225, 4.983, -11.826], [5.296, 8.868, -11.512], [1.958, 10.961, -11.012], [1.834, 3.165, -10.924], [1.937, 7.216, -10.436], [4.417, 11.01, -10.401], [6.283, 1.456, -10.28], [0.49, 5.148, -10.174], [3.898, 5.681, -9.871], [5.928, 7.168, -9.783], [0.482, 0.635, -9.328], [1.77, 2.668, -8.191], [2.042, 8.503, -8.115], [5.988, 2.8, -8.106], [4.031, 10.018, -8.096], [6.03, 8.654, -7.883], [3.874, 4.12, -8.0], [7.941, 4.287, -7.979], [0.049, 9.934, -8.005], [0.0, 0.0, -6.021], [6.021, 7.095, -6.021], [0.0, 5.676, -6.021], [6.021, 1.419, -6.021], [4.014, 0.0, -6.021], [2.007, 7.095, -6.021], [4.014, 5.676, -6.021], [2.007, 1.419, -6.021], [2.007, 2.838, -4.014], [0.0, 9.934, -4.014], [2.007, 8.514, -4.014], [0.0, 4.257, -4.014], [6.021, 2.838, -4.014], [4.014, 9.934, -4.014], [6.021, 8.514, -4.014], [4.014, 4.257, -4.014], [4.014, 5.676, -2.007], [2.007, 1.419, -2.007], [4.014, 0.0, -2.007], [2.007, 7.095, -2.007], [8.028, 5.676, -2.007], [6.021, 1.419, -2.007], [8.028, 0.0, -2.007], [6.021, 7.095, -2.007], [6.021, 8.514, 0.0], [4.014, 4.257, 0.0], [6.021, 2.838, 0.0], [4.014, 9.934, 0.0], [2.007, 8.514, 0.0], [0.0, 4.257, 0.0], [2.007, 2.838, 0.0], [0.0, 9.934, 0.0], [0.0, 0.0, 2.007], [6.021, 7.095, 2.007], [0.0, 5.676, 2.007], [6.021, 1.419, 2.007], [4.014, 0.0, 2.007], [2.007, 7.095, 2.007], [4.014, 5.676, 2.007], [2.007, 1.419, 2.007], [2.007, 2.838, 4.014], [0.0, 9.934, 4.014], [2.007, 8.514, 4.014], [0.0, 4.257, 4.014], [6.021, 2.838, 4.014], [4.014, 9.934, 4.014], [6.021, 8.514, 4.014], [4.014, 4.257, 4.014], [4.014, 5.676, 6.021], [2.007, 1.419, 6.021], [4.014, 0.0, 6.021], [2.007, 7.095, 6.021], [0.0, 5.676, 6.021], [6.021, 1.419, 6.021], [0.0, 0.0, 6.021], [6.021, 7.095, 6.021], [4.01, 4.149, 7.953], [4.029, 10.038, 8.023], [7.92, 9.969, 8.062], [1.975, 8.682, 7.911], [-0.002, 4.15, 8.044], [5.941, 8.49, 8.065], [6.023, 2.759, 8.103], [2.013, 2.728, 8.086], [1.881, 7.035, 9.631], [3.867, 5.628, 9.863], [7.828, 5.754, 9.91], [4.109, 11.458, 10.054], [8.016, 11.324, 10.124], [5.814, 7.087, 10.084], [2.001, 1.348, 10.19], [6.158, 1.69, 10.46], [0.789, 3.457, 11.52], [4.182, 9.649, 11.598], [3.361, 4.112, 11.73], [1.437, 7.744, 11.862], [8.031, 9.81, 12.172], [7.874, 5.768, 12.511], [6.001, 7.82, 12.841], [5.758, 3.91, 12.912], [5.816, 11.34, 12.896], [2.546, 2.069, 13.681], [2.504, 5.755, 13.763], [2.59, 9.519, 13.763], [0.35, 3.805, 14.146], [0.477, 11.463, 14.109], [0.421, 7.629, 14.336], [5.402, 5.818, 14.758], [5.379, 2.004, 14.712], [5.396, 9.568, 14.885], [3.946, 7.673, 15.131], [3.919, 11.465, 15.102], [3.928, 3.894, 15.17], [0.841, 2.029, 15.885], [0.81, 5.75, 15.9], [0.816, 9.622, 15.877], [6.668, 3.893, 16.356], [6.674, 7.669, 16.414], [6.707, 11.477, 16.361], [3.447, 5.788, 17.13], [3.44, 9.582, 17.114], [3.445, 1.999, 17.108], [1.279, 3.867, 17.637], [1.289, 7.662, 17.653], [1.286, 11.452, 17.639], [6.22, 5.772, 18.345], [6.239, 9.583, 18.35], [6.237, 2.001, 18.338], [4.763, 3.88, 18.683], [4.772, 7.673, 18.669], [4.769, 11.472, 18.665], [1.706, 5.809, 19.364], [1.722, 9.582, 19.392], [1.715, 1.989, 19.383], [7.584, 3.883, 19.877], [7.585, 7.684, 19.865], [7.591, 11.454, 19.893], [4.329, 5.768, 20.628], [4.367, 9.582, 20.606], [4.337, 1.986, 20.661]]}}], "notes_on_the_results": {"notes": ["in cell 2 the two interfaces together are rich in the semiconductor's anions, as the search could choose among a face's endings and add atoms; a real contact with fewer to draw on could have another barrier", "the search could add or remove atoms at the chemical potentials given, as if from a reservoir, and the interface energy includes what that gained; had the two crystals been their only source, with pure elements left over, the same cells would give 1.63 J/m², or less if those elements reacted in turn"]}, "run_times": ["structure search with the learned potential PET-MAD, 2 runs (157 to 174 atoms): 723 to 1,006 s each on 16 vCPUs (AMD EPYC).", "r²SCAN relaxation in our DFT code, 2 runs (157 to 174 atoms): 126 to 142 s each on 16 vCPUs (AMD EPYC).", "r²SCAN single point in our DFT code (174 atoms): 458 s on 60 vCPUs (AMD EPYC).", "r²SCAN single point in our DFT code (157 atoms): 87 s on 16 vCPUs (AMD EPYC)."]}